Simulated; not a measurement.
{"material": "Sn(100) on MoN(10−11) (δ-MoN structure)", "family": "metal films on conducting carbides and nitrides", "design": {"metal": "Sn(100)", "substrate": "MoN(10-11)"}, "interface": "Sn(100) on MoN(10−11) (δ-MoN structure)", "metal_structure": "β-tin", "model": "A clean film on a clean face, at 0 K. It is strained to a common cell with at least six of its atoms to a layer, and never to a smaller one or a multiple of that, even where the two lattices match, so it usually meets the face at many different sites. The work of adhesion is the work to part them, or twice the metal's surface energy if that is less. The contact angle follows from it by the Young–Dupré equation.", "method": "r²SCAN+rVV10 with PAW at 450 eV, in the DFT code. The learned potential PET-MAD searched for the face's reconstruction and the film's placing, and DFT relaxed the lowest that it found, with the ceramic's lower half held and the film's outer layers rigid. There is no dipole correction. Each material's crystal and surface energy, and an insulator's band edges, were calculated once beforehand, and aren't among this design's timed runs.", "check_against_measurements": {"summary": "The work of adhesion was compared with published wetting, mostly read at second hand (Samsonov 1980, Xiao 1996, Nicholas 1998, Frage 2002, and others). Nearly all is of liquid drops, whose works were divided by 0.78, the median ratio of the liquids' measured tensions to the calculated surface energies. Only six pairs on these crystals were scored, too few for a verdict. Changes between Ag, Cu, Co and Ni on TiN were 0.89 J/m² off, against 1.68 for predicting none. The one change of substrate was 2.7 J/m² off, against a single doubtful angle for Co on ZrN, so the least change is supported only for a change of metal. On TiN and TiC, Ag, Cu, Co and Sn came out 0.5 to 1.2 J/m² too high. Pairs that reacted in the laboratory or were disputed were left out, though some are allowed here, such as Co on TiC. The angle was not scored, and the height is unchecked. Those six are all on the rock salt structure. Two that were found later, Cu on Mo₂C and Ag on Ti₂SnC, were missed by 0.1 and 0.2 J/m². The second was calculated to wet fully, so its value is just twice silver's surface energy. The other structures are unchecked, as are films of Sb, Bi and compounds.", "properties": {"work of adhesion": {"bar": "missed, with an error in a change of 1.30 J/m² where at most 0.45 was allowed, on 4 independent changes where 8 were needed", "least_change_taken_as_resolved": "1.5 J/m²"}}}, "known_limit": "The work to part is the strained film's, while the metal's surface energy is the unstrained one. The contact angle, the cap on the work of adhesion and any interface energy therefore mix the two, and may be biased where the strain changes the film's area by over 5%, as it does in this cell. The size of that bias wasn't calculated.", "work_of_adhesion_J_per_m2": 1.19, "work_to_part_J_per_m2": 2.1, "work_to_part_before_sides_relax_J_per_m2": 2.41, "work_to_part_by_PET_MAD_J_per_m2": 1.47, "given_back_as_sides_relax_J_per_m2": {"film": 0.21, "ceramic": 0.1}, "contact_angle_degrees": 0, "metal_surface_energy_J_per_m2": 0.59, "ceramic_surface_energy_mean_of_both_faces_J_per_m2": 2.66, "first_layer_above_highest_ceramic_atom_angstrom": 2.18, "first_layer_to_nearest_ceramic_atom": {"Sn–N": {"least_angstrom": 2.38, "mean_angstrom": 3.07, "film_atoms": 10, "film_atoms_near_the_least": 2, "near_means_within_angstrom": 0.35}, "Sn–Mo": {"least_angstrom": 2.88, "mean_angstrom": 3.0, "film_atoms": 10, "film_atoms_near_the_least": 10, "near_means_within_angstrom": 0.35}}, "in_the_top_angstrom_of_a_cell_of_the_bare_face": "4 N and 4 Mo", "area_angstrom2": 85.9, "film_principal_strains": [-0.0245, -0.049], "angle_as_laid_between_film_shortest_in_plane_bond_and_face_shortest_repeat_degrees": 14.7, "k_mesh": [5, 2, 1], "crystals": ["MoN is indexed in P63mc, with a = 5.723 Å, c = 5.630 Å, as DFT relaxed it. It started from the Crystallography Open Database's entry 1532798, which PET-MAD relaxed first."], "structure_relaxed_by_PET_MAD": {"cell_angstrom": [[-2.04, 5.347, 0.0], [-14.016, -5.347, 0.0], [0.0, 0.0, 32.312]], "elements": ["N", "N", "N", "N", "Mo", "Mo", "Mo", "Mo", "Mo", "Mo", "Mo", "Mo", "N", "N", "N", "N", "N", "N", "N", "N", "Mo", "Mo", "Mo", "Mo", "Mo", "Mo", "Mo", "Mo", "N", "N", "N", "N", "N", "N", "N", "N", "Mo", "Mo", "Mo", "Mo", "Mo", "Mo", "Mo", "Mo", "N", "N", "N", "N", "N", "N", "N", "N", "Mo", "Mo", "Mo", "Mo", "Mo", "Mo", "Mo", "Mo", "N", "N", "N", "N", "N", "N", "N", "N", "Mo", "Mo", "Mo", "Mo", "Mo", "Mo", "Mo", "Mo", "N", "N", "N", "N", "N", "N", "N", "N", "Mo", "Mo", "Mo", "Mo", "Mo", "Mo", "Mo", "Mo", "N", "N", "N", "N", "Sn", "Sn", "Sn", "Sn", "Sn", "Sn", "Sn", "Sn", "Sn", "Sn", "Sn", "Sn", "Sn", "Sn", "Sn", "Sn", "Sn", "Sn", "Sn", "Sn", "Sn", "Sn", "Sn", "Sn", "Sn", "Sn", "Sn", "Sn", "Sn", "Sn", "Sn", "Sn", "Sn", "Sn", "Sn", "Sn", "Sn", "Sn", "Sn", "Sn"], "positions_angstrom": [[-5.031, 4.206, 5.5], [-11.019, -1.142, 5.5], [-4.025, 1.526, 5.52], [-12.053, 1.526, 5.52], [-1.941, 2.321, 5.948], [-9.969, 2.321, 5.948], [-4.831, -0.323, 5.96], [-12.859, -0.323, 5.96], [-5.856, 2.369, 5.959], [-11.844, -2.978, 5.959], [-2.977, 4.99, 5.964], [-8.965, -0.358, 5.964], [-6.966, 0.403, 6.04], [-14.994, 0.403, 6.04], [-5.957, -2.271, 6.036], [-13.986, -2.271, 6.036], [-1.997, 0.79, 7.403], [-10.025, 0.79, 7.403], [-3.0, 3.429, 7.4], [-8.989, -1.918, 7.4], [-5.073, 4.184, 7.582], [-11.061, -1.164, 7.582], [-7.022, -1.127, 7.509], [-15.05, -1.127, 7.509], [-8.029, 1.51, 7.502], [-14.017, -3.837, 7.502], [-4.049, 1.525, 7.6], [-10.037, -3.823, 7.6], [-6.006, 2.297, 8.037], [-11.995, -3.05, 8.037], [-4.983, -0.368, 8.037], [-13.012, -0.368, 8.037], [-8.805, 2.761, 9.15], [-14.794, -2.587, 9.15], [-7.881, 0.061, 9.165], [-13.87, -5.287, 9.165], [-5.819, 0.828, 9.644], [-13.848, 0.828, 9.644], [-2.784, 3.406, 9.602], [-8.772, -1.941, 9.602], [-1.848, 0.952, 9.602], [-9.876, 0.952, 9.602], [-4.758, -1.815, 9.653], [-12.786, -1.815, 9.653], [-2.736, -1.044, 9.768], [-10.764, -1.044, 9.768], [-3.882, 1.582, 9.885], [-9.87, -3.766, 9.885], [-5.911, -0.732, 11.142], [-13.94, -0.733, 11.143], [-6.905, 1.964, 11.133], [-12.894, -3.384, 11.134], [-8.949, 2.672, 11.312], [-14.939, -2.677, 11.315], [-4.933, 2.78, 11.304], [-10.923, -2.568, 11.304], [-3.877, -0.017, 11.305], [-11.908, -0.018, 11.304], [-7.975, 0.066, 11.292], [-13.966, -5.281, 11.295], [-1.915, 0.803, 11.786], [-9.942, 0.803, 11.78], [-2.896, 3.49, 11.772], [-8.883, -1.858, 11.766], [-4.701, 1.271, 12.882], [-10.694, -4.078, 12.877], [-5.765, 3.923, 12.959], [-11.761, -1.426, 12.957], [-3.738, 4.676, 13.452], [-9.725, -0.671, 13.436], [-6.685, 1.999, 13.351], [-12.677, -3.351, 13.354], [-5.697, -0.596, 13.348], [-13.732, -0.595, 13.35], [-2.714, 2.047, 13.44], [-8.701, -3.302, 13.428], [-8.747, 2.785, 13.554], [-14.737, -2.562, 13.566], [-7.753, 0.107, 13.551], [-13.746, -5.241, 13.558], [-3.793, 3.141, 14.873], [-9.786, -2.21, 14.849], [-2.762, 0.485, 14.851], [-10.793, 0.484, 14.832], [-4.819, 1.204, 15.042], [-12.844, 1.198, 15.037], [-0.777, 1.232, 15.081], [-8.807, 1.228, 15.07], [-1.799, 3.911, 15.086], [-7.79, -1.437, 15.075], [-5.917, 3.883, 15.091], [-11.909, -1.457, 15.082], [-5.746, -0.652, 15.411], [-13.776, -0.653, 15.421], [-6.74, 2.009, 15.411], [-12.724, -3.333, 15.42], [-4.164, 1.476, 17.951], [-6.855, 0.46, 17.245], [-9.702, -0.644, 17.228], [-12.37, -1.651, 18.121], [-15.382, -2.804, 17.585], [-4.327, -1.643, 18.056], [-7.301, -2.788, 17.587], [-10.088, -3.854, 17.902], [-12.803, -4.867, 17.244], [-15.65, -5.969, 17.322], [-1.727, -0.657, 20.511], [-4.584, -1.743, 20.944], [-7.396, -2.818, 20.712], [-10.228, -3.896, 20.849], [-12.994, -4.955, 20.975], [-3.535, 1.717, 20.898], [-6.398, 0.628, 21.038], [-9.056, -0.389, 20.17], [-11.742, -1.414, 21.039], [-14.729, -2.554, 20.533], [-4.305, 1.423, 23.878], [-7.108, 0.354, 23.878], [-9.911, -0.716, 23.878], [-12.714, -1.785, 23.878], [-15.518, -2.855, 23.878], [-3.985, -1.518, 23.878], [-6.789, -2.587, 23.878], [-9.592, -3.657, 23.878], [-12.395, -4.726, 23.878], [-15.198, -5.796, 23.878], [-1.883, -0.716, 26.812], [-4.686, -1.785, 26.812], [-7.49, -2.855, 26.812], [-10.293, -3.924, 26.812], [-13.096, -4.994, 26.812], [-3.604, 1.691, 26.812], [-6.407, 0.621, 26.812], [-9.21, -0.448, 26.812], [-12.014, -1.518, 26.812], [-14.817, -2.587, 26.812]]}, "structure_relaxed_by_DFT": {"cell_angstrom": [[-2.04, 5.347, 0.0], [-14.016, -5.347, 0.0], [0.0, 0.0, 32.312]], "elements": ["N", "N", "N", "N", "Mo", "Mo", "Mo", "Mo", "Mo", "Mo", "Mo", "Mo", "N", "N", "N", "N", "N", "N", "N", "N", "Mo", "Mo", "Mo", "Mo", "Mo", "Mo", "Mo", "Mo", "N", "N", "N", "N", "N", "N", "N", "N", "Mo", "Mo", "Mo", "Mo", "Mo", "Mo", "Mo", "Mo", "N", "N", "N", "N", "N", "N", "N", "N", "Mo", "Mo", "Mo", "Mo", "Mo", "Mo", "Mo", "Mo", "N", "N", "N", "N", "N", "N", "N", "N", "Mo", "Mo", "Mo", "Mo", "Mo", "Mo", "Mo", "Mo", "N", "N", "N", "N", "N", "N", "N", "N", "Mo", "Mo", "Mo", "Mo", "Mo", "Mo", "Mo", "Mo", "N", "N", "N", "N", "Sn", "Sn", "Sn", "Sn", "Sn", "Sn", "Sn", "Sn", "Sn", "Sn", "Sn", "Sn", "Sn", "Sn", "Sn", "Sn", "Sn", "Sn", "Sn", "Sn", "Sn", "Sn", "Sn", "Sn", "Sn", "Sn", "Sn", "Sn", "Sn", "Sn", "Sn", "Sn", "Sn", "Sn", "Sn", "Sn", "Sn", "Sn", "Sn", "Sn"], "positions_angstrom": [[-5.031, 4.206, 5.5], [-11.019, -1.142, 5.5], [-4.025, 1.526, 5.52], [-12.053, 1.526, 5.52], [-1.941, 2.321, 5.948], [-9.969, 2.321, 5.948], [-4.831, -0.323, 5.96], [-12.859, -0.323, 5.96], [-5.856, 2.369, 5.959], [-11.844, -2.978, 5.959], [-2.977, 4.99, 5.964], [-8.965, -0.358, 5.964], [-6.966, 0.403, 6.04], [-14.994, 0.403, 6.04], [-5.957, -2.271, 6.036], [-13.986, -2.271, 6.036], [-1.997, 0.79, 7.403], [-10.025, 0.79, 7.403], [-3.0, 3.429, 7.4], [-8.989, -1.918, 7.4], [-5.073, 4.184, 7.582], [-11.061, -1.164, 7.582], [-7.022, -1.127, 7.509], [-15.05, -1.127, 7.509], [-8.029, 1.51, 7.502], [-14.017, -3.837, 7.502], [-4.049, 1.525, 7.6], [-10.037, -3.823, 7.6], [-6.006, 2.297, 8.037], [-11.995, -3.05, 8.037], [-4.983, -0.368, 8.037], [-13.012, -0.368, 8.037], [-8.805, 2.761, 9.15], [-14.794, -2.587, 9.15], [-7.881, 0.061, 9.165], [-13.87, -5.287, 9.165], [-5.819, 0.828, 9.644], [-13.848, 0.828, 9.644], [-2.784, 3.406, 9.602], [-8.772, -1.941, 9.602], [-1.848, 0.952, 9.602], [-9.876, 0.952, 9.602], [-4.758, -1.815, 9.653], [-12.786, -1.815, 9.653], [-2.736, -1.044, 9.768], [-10.764, -1.044, 9.768], [-3.882, 1.582, 9.885], [-9.87, -3.766, 9.885], [-5.913, -0.738, 11.132], [-13.942, -0.738, 11.132], [-6.884, 1.974, 11.137], [-12.874, -3.374, 11.137], [-8.912, 2.64, 11.315], [-14.902, -2.705, 11.318], [-4.931, 2.793, 11.313], [-10.921, -2.554, 11.313], [-3.877, -0.024, 11.309], [-11.907, -0.026, 11.308], [-7.956, 0.101, 11.299], [-13.946, -5.25, 11.302], [-1.911, 0.805, 11.778], [-9.94, 0.805, 11.774], [-2.86, 3.489, 11.764], [-8.846, -1.859, 11.758], [-4.69, 1.273, 12.856], [-10.682, -4.075, 12.853], [-5.766, 3.921, 12.943], [-11.762, -1.429, 12.943], [-3.709, 4.691, 13.407], [-9.698, -0.656, 13.393], [-6.667, 1.976, 13.354], [-12.659, -3.38, 13.354], [-5.692, -0.569, 13.351], [-13.73, -0.566, 13.351], [-2.672, 2.046, 13.43], [-8.659, -3.301, 13.421], [-8.711, 2.788, 13.55], [-14.702, -2.56, 13.562], [-7.735, 0.114, 13.522], [-13.729, -5.235, 13.528], [-3.778, 3.155, 14.833], [-9.768, -2.194, 14.815], [-2.75, 0.466, 14.822], [-10.781, 0.466, 14.804], [-4.814, 1.219, 15.005], [-12.842, 1.22, 15.001], [-0.766, 1.24, 15.062], [-8.796, 1.235, 15.048], [-1.776, 3.904, 15.057], [-7.768, -1.44, 15.043], [-5.887, 3.873, 15.037], [-11.879, -1.475, 15.031], [-5.707, -0.629, 15.415], [-13.736, -0.631, 15.418], [-6.708, 2.002, 15.417], [-12.698, -3.344, 15.42], [-4.113, 1.487, 17.956], [-6.819, 0.457, 17.232], [-9.689, -0.642, 17.172], [-12.396, -1.672, 18.068], [-15.353, -2.798, 17.572], [-4.366, -1.672, 18.023], [-7.307, -2.791, 17.548], [-10.068, -3.848, 17.913], [-12.767, -4.876, 17.239], [-15.645, -5.98, 17.256], [-1.757, -0.674, 20.446], [-4.596, -1.758, 20.915], [-7.416, -2.833, 20.617], [-10.239, -3.91, 20.816], [-13.027, -4.974, 20.912], [-3.638, 1.671, 20.846], [-6.472, 0.589, 20.944], [-9.129, -0.424, 20.129], [-11.878, -1.473, 20.951], [-14.811, -2.591, 20.598], [-4.288, 1.425, 23.824], [-7.091, 0.355, 23.824], [-9.894, -0.714, 23.824], [-12.697, -1.784, 23.824], [-15.501, -2.853, 23.824], [-3.968, -1.516, 23.824], [-6.772, -2.586, 23.824], [-9.575, -3.656, 23.824], [-12.378, -4.725, 23.824], [-15.182, -5.794, 23.824], [-1.866, -0.714, 26.758], [-4.669, -1.784, 26.758], [-7.472, -2.853, 26.758], [-10.276, -3.923, 26.758], [-13.079, -4.992, 26.758], [-3.587, 1.692, 26.758], [-6.39, 0.622, 26.758], [-9.193, -0.447, 26.758], [-11.997, -1.516, 26.758], [-14.8, -2.586, 26.758]]}, "work_of_adhesion_is_capped": "The calculated work to part is larger than the metal's own work of cohesion, so the work of adhesion is the latter. The work to part is the interface's, and a margin of under about 0.1 J/m² doesn't settle which would break first.", "run_times": ["search of a film's placings with PET-MAD (136 atoms): 139 s on 16 vCPUs (AMD EPYC).", "r²SCAN+rVV10 relaxation of a slab, 5 runs (40 to 136 atoms): 115 to 851 s each on 16 vCPUs (AMD EPYC)."]}